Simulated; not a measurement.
{"formula": "YMgSc4Se8", "space_group": "R3m", "property": "optical response and colour of a metal", "method": {"name": "r²SCAN+rVV10", "program": "dft", "known_error": "In our tests on 21 metals, its reflectance near 633 nm missed the measured one by 4 percentage points in the median, but by 19 to 28 in copper, TiN and AuAl₂, and in an earlier test by 38 in VN."}, "notes": ["The spectrum is that of independent particles, without local fields or spin–orbit coupling. The free electrons' damping isn't calculated, but taken as 0.1 eV. The transitions between bands are smeared by 0.1 eV, and their lifetimes, which would smooth peaks and dips, are left out.", "A reflectance is a flat surface's at normal incidence, and the colour is that of its mirror reflection in daylight. They and ε are means over polarisations. The film is free-standing and has that mean ε, and the sunlight is AM1.5G. The sphere is far smaller than the wavelength, and a value for a range is a mean over photon energy.", "The lowest plasmon is taken as the first energy at which ε₁ rises through zero with an ε₂ under 2, or under 5 if that zero is sharp. The strongest peak of energy loss can lie far higher. Over 8 eV ε₁ often grazes zero, so the plasmon can be many eV wide, and another zero could have counted. Its energy hasn't been tested against measurement."], "values": {"unscreened_plasma_energy_of_free_electrons_eV": 1.85, "polarisation_of_plasmon_and_onset": "none, as they are those of the mean ε", "lowest_plasmon_eV": 17.29, "interband_onset_eV": null, "reflectance_percent": {"450 nm": 30, "550 nm": 22, "633 nm": 20, "650 nm": 19}, "permittivity_at_633_nm": {"ε1": 6.8, "ε2": 0.17}, "interband_ε2": {"0.5 eV": 2.5, "0.75 eV": 2.3, "1 eV": 0.76, "1.25 eV": 0.67, "1.5 eV": 0.36, "2 eV": 0.15, "3 eV": 6.1, "5 eV": 7.8}, "colour_CIELAB": {"L*": 55, "a*": 1, "b*": -11, "C*": 11}, "sunlight_absorbed_by_an_opaque_piece_percent": 79, "daylight_through_a_10_nm_film_percent": 85, "width_of_hyperbolic_range_eV": 0.0, "absorption_of_a_small_sphere_in_water_um2_per_um3": {"400 to 700 nm": 2.2, "700 to 1350 nm": 1.7}, "mean_interband_ε2_from_800_to_2500_nm": 1.3}, "structure": {"cell": {"a": 7.923, "c": 19.74}, "sites": [["Y", "3a", 0, 0, 0], ["Mg", "3a", 0, 0, 0.3722], ["Sc", "3a", 0, 0, 0.6261], ["Sc", "9b", 0.1701, 0.8299, 0.8311], ["Se", "3a", 0, 0, 0.2418], ["Se", "3a", 0, 0, 0.7573], ["Se", "9b", 0.1613, 0.8387, 0.0877], ["Se", "9b", 0.1722, 0.8278, 0.5756]], "relaxed_in": "r²SCAN+rVV10", "starting_structure": "a calculated one from the Alexandria database"}, "ground_state": {"method": "r²SCAN+rVV10", "program": "dft", "energy_above_hull_meV_per_atom": 85, "magnetic_order": "none"}, "notes_on_the_results": {"notes": ["The free electrons' plasma energy is 1.85 eV (1.9 across c and 1.8 along c). The mean ε₁ first rises through zero at 0.77 eV, but with an ε₂ of 3.0 that is too damped to count as a plasmon. With such a loss a zero counts only if its width is under a fifth of its energy, and this one's width is 0.53 eV. The lowest zero that is sharp, or has little loss, is the plasmon at 17.29 eV.", "Up to 8 eV, the mean ε₂ of the transitions between bands has local peaks of 7.9 at 3.2 eV and 7.9 at 5.1 eV. It is already over 1 at 0.3 eV, the lowest energy that is looked at, so no onset is given. But it falls under 1 higher up. Counting only energies below 5 eV, it stays there longest from 0.96 eV, and that stretch ends at 2.61 eV. A clear window, in which it stays under 1 just above the plasmon, is looked for only where the plasmon lies under 5 eV.", "Between 0.5 and 5 eV, a small sphere of it in water absorbs with its most prominent peak at 0.65 eV, where its cross-section for each volume is 15 μm² per μm³ and ε is −2.1 + 3.8i for the polarisation that absorbs most. By 5 eV that cross-section has risen further, to 35. The sphere's plasmon needs ε₁ near −3.5 and a small ε₂.", "From 6.77 eV to 7.26 eV, ε₁ is negative for one polarisation and positive for another, and that is the widest of several such stretches. But to count as hyperbolic it has to be larger in size than ε₂ in both, and no such range is 0.05 eV wide. Within that stretch it comes nearest at 6.94 eV, where ε is 0.33 + 4.6i across c and −0.37 + 5.1i along c.", "The remaining notes are on the crystal's structure and ground state.", "The ground state's Fermi level lies about 0.4 eV above a gap of about 1.9 eV, with 1 electron between them for every 14 atoms."]}, "run_times": {"this_property": ["r²SCAN+rVV10 single point with independent-particle optics (14 atoms, 6×6×6 k-mesh, 223 bands, k·p interpolation between the k-points): 69 s on 16 vCPUs (Intel Xeon)."]}}